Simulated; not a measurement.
{"formula": "Er3O2F5", "space_group": "Pnma", "property": "dielectric response", "method": {"name": "r²SCAN perturbation theory, at 0 K", "program": "our DFT code", "known_error": "In our tests against measurements, in r²SCAN, electronic permittivities of main-group and closed-shell compounds were typically 4% too high (65 crystals), and static ones under 20 were 4% off (85, mostly measured at room temperature); in oxides with 4f in the core, three electronic ones were within 7% and four static ones under 30 were 1 to 22% off."}, "notes": ["The indices and the reflectance, at normal incidence, hold well below the gap and above the vibrations, and the polarisability is by Clausius and Mossotti's relation. A single permittivity is a mean over directions, and the single index and the reflectance follow from the mean electronic permittivity. The principal indices are listed lowest first, and the birefringence is their spread.", "Tensors have x along a and y in the plane of a and b, and a Born tensor is that of the atom at its site's listed position, with a row for each direction of the field. An element's sites are numbered in the structure's order.", "The listed frequencies are harmonic, at Γ and transverse, with each degenerate set given once. Stability away from Γ wasn't calculated.", "The remaining notes are on the crystal's structure and ground state.", "Er is calculated as trivalent, with its 4f electrons held in the core, so their moment and levels are left out. Its PAW file is pslibrary's, regenerated with an added f projector that was set by agreement with VASP.", "The gap in r²SCAN is usually too narrow, but the 4f levels that are left out, above all Pr's and Tb's, can really lie inside a wide gap, and make the real one narrower still."], "structure": {"cell": {"a": 5.557, "b": 16.897, "c": 5.294}, "sites": [["Er", "4c", 0.2383, 0.25, 0.0415], ["Er", "8d", 0.1737, 0.0972, 0.4622], ["O", "8d", 0.0378, 0.6684, 0.7973], ["F", "4c", 0.1134, 0.25, 0.6385], ["F", "8d", 0.115, 0.5137, 0.7158], ["F", "8d", 0.1646, 0.6261, 0.3269]], "relaxed_in": "r²SCAN", "starting_structure": "a calculated one from the Materials Project"}, "values": {"static_permittivity": 11.8, "electronic_permittivity": 2.91, "ionic_permittivity": 8.93, "refractive_index": 1.71, "principal_refractive_indices": [1.689, 1.692, 1.736], "birefringence": 0.047, "reflectance_below_the_gap": 0.068, "electronic_polarisability_Å3_per_formula_unit": 11.5, "static_permittivity_tensor": [[9.75, 0, 0], [0, 17.1, 0], [0, 0, 8.67]], "electronic_permittivity_tensor": [[3.01, 0, 0], [0, 2.86, 0], [0, 0, 2.85]], "born_charges_e": [{"site": "Er1", "mean": 3.53, "tensor": [[3.79, 0, -0.03], [0, 3.33, 0], [-0.26, 0, 3.47]]}, {"site": "Er2", "mean": 3.7, "tensor": [[3.79, 0.06, -0.01], [0.1, 3.62, -0.32], [-0.23, -0.23, 3.69]]}, {"site": "O", "mean": -2.18, "tensor": [[-2.63, 0.18, -0.15], [0.19, -2.09, -0.07], [-0.18, -0.05, -1.83]]}, {"site": "F1", "mean": -1.31, "tensor": [[-1.3, 0, -0.41], [0, -0.99, 0], [-0.34, 0, -1.65]]}, {"site": "F2", "mean": -1.31, "tensor": [[-1.11, 0.05, -0.3], [0.07, -1.69, -0.4], [-0.22, -0.34, -1.11]]}, {"site": "F3", "mean": -1.32, "tensor": [[-1.29, -0.12, 0.46], [-0.09, -1.01, -0.19], [0.46, -0.23, -1.66]]}], "infrared_active_frequencies_cm-1": [63, 77, 92, 100, 115, 138, 140, 142, 142, 146, 175, 192, 197, 202, 205, 216, 217, 222, 231, 248, 254, 259, 271, 299, 327, 330, 340, 340, 342, 356, 362, 379, 412, 416, 425, 453, 466, 471, 485, 540, 548, 606, 611], "permittivity_that_each_adds": [1.04, 2.1, 0.01, 0.01, 0.08, 0.0, 0.0, 0.02, 0.01, 0.03, 0.07, 0.4, 0.74, 0.13, 0.08, 0.09, 0.17, 0.19, 0.0, 0.96, 0.0, 0.0, 0.02, 0.22, 0.08, 0.42, 0.4, 0.07, 0.13, 0.32, 0.25, 0.31, 0.0, 0.15, 0.16, 0.0, 0.15, 0.02, 0.0, 0.07, 0.01, 0.01, 0.01], "other_optical_frequencies_cm-1": [38, 42, 49, 66, 76, 86, 100, 101, 103, 112, 129, 132, 134, 135, 138, 138, 140, 152, 159, 160, 172, 172, 185, 191, 192, 194, 201, 203, 208, 214, 229, 231, 232, 239, 251, 254, 259, 269, 270, 275, 280, 296, 306, 315, 322, 331, 331, 335, 341, 347, 358, 375, 375, 386, 387, 387, 390, 391, 415, 420, 421, 429, 430, 455, 468, 488, 493, 496, 547, 587, 588, 591, 607, 614], "highest_polar_longitudinal_frequency_cm-1": 627}, "ground_state": {"method": "r²SCAN", "program": "our DFT code", "energy_above_hull_meV_per_atom": 0, "magnetic_order_without_4f_moments": "none"}, "notes_on_the_results": {"notes": ["Of the 8.93 that the ions add to the mean permittivity, 2.10 comes from the vibration at 77 cm⁻¹ (kinetic energy 70% F and 30% Er), 1.04 from that at 63 cm⁻¹ (64% Er and 34% F) and 0.96 from that at 248 cm⁻¹ (77% F and 16% Er). The polar vibrations' mean frequency, weighted by what each adds and taken over inverse squares, is 112 cm⁻¹.", "The lowest optical vibration's kinetic energy is 78% Er and 22% F, and the highest one's 92% O.", "The structure's symmetry forbids piezoelectricity."]}, "run_times": {"this_property": ["Our DFT code, r²SCAN DFPT Γ-point phonons, permittivity and Born charges with their ground state (40 atoms, 18 k-points): 13 min on 16 vCPUs (AMD EPYC)."]}}